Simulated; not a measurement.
{"formula": "TlInNpCl6", "space_group": "P4_2nm", "property": "relaxed structure and formation energy", "method": {"name": "r²SCAN+rVV10", "program": "dft", "known_error": "On compounds of Pa to Cm in our tests, with or without rVV10, it missed over 50 measured formation enthalpies by 0.07 to 0.08 eV per atom and 147 volumes by 2.2% on average."}, "notes": ["A learned potential took the relaxation's first steps, and DFT finished it. No distortion of lower symmetry was looked for, except any that an order of spins or orbitals brings, so the crystal may be unstable against one.", "The values with spin–orbit coupling rest on a further run, with no atom moved and the spins started along c. All the others leave it out. With Pa to Cm we haven't tested the coupling's effect on the formation energy against measurement, and it can differ much between functionals and between programs.", "The hull is built from a list of measured and predicted phases of these elements, in the same method. Most of those were relaxed by a learned potential and then loosely by DFT, which in a few left the potential's cell as it was.", "In our tests the cohesive energies of Th to Cm missed by up to 1 eV per atom.", "Without spin–orbit coupling, which lowers free atoms of Tl, Pb, Bi and Po, the cohesive energy is too high.", "A label such as Cl1 counts that element's sites, in the structure's order.", "The formation energy is relative to hcp Tl, fcc In, α-Np and Cl₂ molecules.", "Our list of phases has no other structure of this formula, so none was compared.", "A partly filled 5f shell has several states in r²SCAN, and a calculation can end in one that is up to 0.1 eV per atom above the lowest, with another gap and another ranking of the magnetic orders.", "The moments on neptunium are the spins alone, without the orbital moment, which opposes the spin and is usually as large or larger. The real moments on neptunium, and their order, may be quite different, or they may vanish.", "Neptunium has no stable isotope, so this crystal is radioactive.", "Its gap is called direct or indirect in the zone of the magnetic cell, which is twice as large as the crystal's primitive cell and folds its bands. r²SCAN puts the filled 5f levels of neptunium too high and the empty ones too low, so the real gap may be much wider than r²SCAN's, as it was by 1.5 to 2 eV in our tests of three dioxides.", "r²SCAN+rVV10 can choose the wrong magnetic order, or give one to a crystal that really has none."], "caution": "Some of these results are doubtful; see the notes after them.", "values": {"formation_energy_eV_per_atom": -1.7, "energy_above_hull_meV_per_atom": 151, "cohesive_energy_eV_per_atom": 3.68, "band_gap_eV": 1.16, "gap_is_direct": false, "least_direct_gap_eV": 1.17, "density_g_per_cm3": 4.04, "volume_Å3_per_atom": 35.15, "magnetic_order": "antiferromagnetic", "kind_of_order_is_decided_in_this_method": false, "net_moment_μB_per_formula_unit": 0.0, "formation_energy_with_spin_orbit_eV_per_atom": -1.675, "band_gap_with_spin_orbit_eV": 1.11, "dimensions_of_bonding": 3, "is_polar": true, "nearest_neighbours_Å": {"Np–Cl": 2.61, "In–Cl": 3.07, "Tl–Cl": 3.11}, "neighbours": {"Tl": "6 Cl (2 at 3.11, 2 at 3.16 and 2 at 3.18 Å) [TlCl₆ octahedron, angles 70 to 100°]", "In": "6 Cl (2 at 3.07, 2 at 3.09 and 2 at 3.15 Å) [InCl₆ octahedron, angles 69 to 100°]", "Np": "6 Cl (2 at 2.61 and 4 at 2.62 Å) [NpCl₆ octahedron, angles 84 to 94°]", "Cl1": "1 Np at 2.62 Å, 1 In at 3.09 Å and 1 Tl at 3.11 Å", "Cl2": "1 Np at 2.62 Å, 1 In at 3.07 Å and 1 Tl at 3.16 Å", "Cl3": "1 Np at 2.61 Å, 1 In at 3.15 Å and 1 Tl at 3.18 Å"}, "lowest_mixture_of_other_formulas": [{"formula": "NpCl3", "space_group": "P6_3/m", "share_of_atoms": 0.444, "formation_energy_eV_per_atom": -2.533, "structure_is_from": "the Materials Project"}, {"formula": "Tl3InCl6", "space_group": "P4_2/m", "share_of_atoms": 0.37, "formation_energy_eV_per_atom": -1.358, "structure_is_by_analogy": true}, {"formula": "In7Cl9", "space_group": "Pa-3", "share_of_atoms": 0.148, "formation_energy_eV_per_atom": -1.137, "structure_is_from": "the Materials Project"}, {"formula": "InCl3", "space_group": "C2/m", "share_of_atoms": 0.037, "formation_energy_eV_per_atom": -1.461, "structure_is_by_analogy": true}], "energy_above_that_mixture_meV_per_atom": 151}, "structure": {"cell": {"a": 6.869, "c": 13.412}, "sites": [["Tl", "2a", 0, 0, 0], ["In", "2a", 0, 0, 0.3314], ["Np", "2a", 0, 0, 0.6654], ["Cl", "4c", 0.1811, 0.1811, 0.5208], ["Cl", "4c", 0.1862, 0.1862, 0.8064], ["Cl", "4c", 0.2314, 0.2314, 0.1674]], "relaxed_in": "r²SCAN+rVV10", "before_relaxation": {"source": "a calculated one from the Alexandria database", "space_group": "P4_2nm", "cell": {"a": 7.048, "c": 13.539}, "sites": [["Tl", "2a", 0, 0, 0], ["In", "2a", 0, 0, 0.3324], ["Np", "2a", 0, 0, 0.6652], ["Cl", "4c", 0.1776, 0.1776, 0.5212], ["Cl", "4c", 0.1826, 0.1826, 0.8053], ["Cl", "4c", 0.2377, 0.2377, 0.1671]]}}, "notes_on_the_results": {"notes": ["The lowest orders that were compared lie within 1 meV per magnetic atom of each other, so in this method the crystal would order only below about 10 K, if at all, unless other pairs of spins couple more strongly.", "Through its 6 Cl, Tl shares edges with 1 In and 1 Np, and corners with 4 In and 4 Np. Through its 6 Cl, In shares edges with 1 Tl and 1 Np, and corners with 4 Tl and 4 Np. Through its 6 Cl, Np shares edges with 1 Tl and 1 In, and corners with 4 Tl and 4 In.", "The magnetic order is undecided, since the lowest states are too close to rank with confidence.", "The gap depends on the order: in r²SCAN+rVV10 and on the same k-points, another state, with a net moment of 3.0 μB per formula unit, has a gap that is 0.17 eV narrower."]}, "run_times": {"relaxation_and_ground_state": ["The learned potential PET-OMat, first guess at the structure, which DFT may not use (18 atoms): 10 s on 4 vCPUs (Intel Xeon).", "r²SCAN+rVV10 single point, 5 runs (18 atoms): from 41 s (18 k-points, light settings) to 3.4 min (16 k-points, spin-polarised) on 4 vCPUs (Intel Xeon), summing to 9.0 min.", "r²SCAN+rVV10 single point, 7 runs (spin-polarised): from 44 s (18 atoms, 36 k-points, light settings) to 1.9 min (36 atoms, 16 k-points, light settings) on 16 vCPUs (Intel Xeon), summing to 8.3 min.", "r²SCAN+rVV10 relaxation, 5 runs (spin-polarised): from 2.4 min (18 atoms, 64 k-points, 2 steps) to 5.8 min (36 atoms, 32 k-points, 2 steps) on 16 vCPUs (Intel Xeon), summing to 18 min.", "r²SCAN+rVV10 single point with band energies, 3 runs (36 atoms, spin-polarised): from 3.6 min (32 k-points, bands at 10 k-points) to 4.4 min (32 k-points, bands at 31 k-points) on 16 vCPUs (Intel Xeon), summing to 12 min.", "r²SCAN+rVV10+SOC single point with band energies (36 atoms, 9 k-points, bands at 11 k-points): 17 min on 16 vCPUs (Intel Xeon).", "Together these used 15 vCPU-hours."]}}